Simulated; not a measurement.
{"formula": "Sr5Cu2O8", "space_group": "I4/mmm", "property": "surface energy and band edges", "of": {"face": "(1 1 0)", "terminations": ["half a plane of Sr, with 4 O at 1.53 Å beneath it as cut", "half a plane of Sr, with 4 O at 1.53 Å beneath it as cut"]}, "method": {"name": "r²SCAN on a slab, with HSE06 for the band edges that are marked so", "program": "dft", "known_error": "In our tests on ten faces, ionisation energies were on average 0.4 eV off in HSE06 and 0.8 in r²SCAN, and up to 1.1 and 1.7 too low (MgO), and seven faces' affinities 0.3 and 0.4 eV off on average, and up to 0.9 and 1.2; the surface energy is untested."}, "notes": ["The band edges are the crystal's own, and leave out the face's states in the gap, which either side may hold.", "The cut leaves half of one plane on each side, and a face that ends in a whole plane can have very different values.", "The cut breaks 32.3 Sr–O (2.53 to 2.70 Å) bonds per nm², for the two new faces together.", "The slab's two sides end in the same planes, but their atoms may lie differently, so its energy and stress are their means, and any pair of numbers has one for each.", "The slab is bare and stoichiometric. A learned potential (PET-OMat) chose its cut and starting positions, from which r²SCAN relaxed it, with its middle held. A reconstruction may have been missed.", "The remaining notes are on the crystal's structure and ground state.", "In our tests on oxides and fluorides of Cu or Ag that is beyond divalent, the gap in r²SCAN was typically 45 to 65% narrower than HSE06's, which may itself be too wide."], "caution": "Some of these results are doubtful; see the notes after them.", "structure": {"cell": {"a": 8.067, "c": 6.519}, "sites": [["Sr", "2a", 0, 0, 0], ["Sr", "8h", 0.2761, 0.2761, 0], ["Cu", "4d", 0, 0.5, 0.25], ["O", "16n", 0, 0.2689, 0.2344]], "relaxed_in": "r²SCAN", "starting_structure": "a calculated one, made by putting other elements into a structure from the Materials Project or the Crystallography Open Database and relaxing it with the learned potential PET-OMat", "slab": {"atoms": 90, "thickness_A": 17.1, "surface_cell": {"a": 6.52, "b": 11.41, "gamma": 90.0}}}, "values": {"mean_surface_energy_J_per_m2": 1.23, "ionisation_energy_eV": [1.89, 1.28], "electron_affinity_eV": [1.07, 0.46], "ionisation_energy_hse06_eV": [1.54, 1.9], "electron_affinity_hse06_eV": [-0.49, -0.13], "empty_surface_states_below_conduction_bottom_eV": 0.68, "mean_tensile_surface_stress_averaged_over_directions_N_per_m": -1.2, "outer_atoms_move_out_from_slab_middle_A": [{"Sr": -0.37}, {"Sr": -0.42}]}, "ground_state": {"method": "r²SCAN", "program": "dft", "energy_above_hull_meV_per_atom": 36, "magnetic_order": "none"}, "notes_on_the_results": {"notes": ["Those differ slightly, which adds to the error of any difference between the runs, and can by itself fail a check.", "The ionisation energy lies outside the usual range, so it may be wrong.", "Relaxing moves Sr atoms by up to 2.8 Å, so the values are of a face that has rearranged, and may no longer end as it was cut.", "The slab has a gap of at most 0.2 eV, because its faces have states of their own or charge passes between them. Moments or a larger reconstruction could widen the gap and lower the energy.", "The lowest of the face's empty states lies only 1.14 eV under the lower of the two vacuum levels. If it's on that side, it may reach well outside the face.", "HSE06 changes the step in potential across the face by 1.2 eV, far more than usual, so its band edges are less sure.", "Another cut of this face gives 1.21 J/m²."]}, "run_times": {"this_property": ["The learned potential PET-OMat, first guess at the structure, which DFT may not use (15 atoms): 7 s on 4 vCPUs (AMD EPYC).", "The learned potential PET-OMat, screening and relaxations of candidate slabs, 3 runs (at most 128 atoms): from 66 s (1 face) to 7.4 min (12 faces) on 16 vCPUs (AMD EPYC), summing to 9.9 min.", "r²SCAN relaxation in a fixed cell, 6 runs (cell with vacuum): from 30 s (45 atoms, 16 k-points, 6 steps) to 71 s (90 atoms, 8 k-points, 5 steps) on 16 vCPUs (AMD EPYC), summing to 4.3 min.", "r²SCAN single point, 13 runs: from 14 s (45 atoms, 9 k-points, cell with vacuum) to 2.5 min (75 atoms, 63 k-points, cell with vacuum) on 16 vCPUs (AMD EPYC), summing to 9.8 min.", "r²SCAN single point, 3 runs: from 21 s (15 atoms, 175 k-points) to 40 s (45 atoms, 6 k-points, cell with vacuum) on 4 vCPUs (AMD EPYC), summing to 92 s.", "r²SCAN single point with band energies, 3 runs (cell with vacuum): from 54 s (60 atoms, 25 k-points, bands at 13 k-points) to 1.7 min (75 atoms, 20 k-points, bands at 16 k-points) on 16 vCPUs (AMD EPYC), summing to 4.0 min.", "r²SCAN single point with band energies, 2 runs (15 atoms, bands at 1 k-point): 8 s (4×4×4 k-mesh) and 10 s (5×5×5 k-mesh) on 4 vCPUs (AMD EPYC).", "HSE06 single point with band energies (15 atoms, 4×4×4 k-mesh, bands at 3 k-points): 27 s on 16 vCPUs (AMD EPYC).", "HSE06 single point, 4 runs (cell with vacuum): from 53 s (45 atoms, 9 k-points) to 3.8 min (60 atoms, 8 k-points) on 16 vCPUs (AMD EPYC), summing to 8.4 min.", "r²SCAN single point, 5 runs (cell with vacuum): from 85 s (60 atoms, 8 k-points) to 13 min (90 atoms, 45 k-points) on 16 vCPUs (AMD EPYC), summing to 36 min.", "r²SCAN relaxation in a fixed cell, 3 runs (cell with vacuum): from 7.9 min (60 atoms, 8 k-points, 5 steps) to 44 min (90 atoms, 24 k-points, 5 steps) on 16 vCPUs (AMD EPYC), summing to 67 min.", "r²SCAN single point with band energies (90 atoms, 45 k-points, bands at 14 k-points, cell with vacuum): 18 min on 16 vCPUs (AMD EPYC).", "Together these used 42 vCPU-hours.", "These runs were for 4 cuts of its faces together."]}}